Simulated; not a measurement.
{"formula": "Y3CuO6", "space_group": "P-1", "property": "point defect", "of": {"defect": "Mg on Y's site", "site": ["Y", "2i", 0.3908, 0.468, 0.73]}, "method": {"name": "r²SCAN supercell at one k-point, searched from several starting structures in PBEsol, corrected for its size, and set against HSE06's band edges", "program": "VASP 6.6.1, with our DFT code for the band edges and the permittivity, and pydefect 0.10.1 for the correction", "known_error": "Twenty-four acceptors' levels were 0.26 eV from measured ones on average, and mostly too deep; formation energies were 0.5 eV off for Schottky and Frenkel pairs, nearly all in halides, and a like calculation of neutral oxygen vacancies was 0.8 eV off."}, "notes": ["Charges from +1 to −1 were calculated, in a supercell of 60 atoms whose images lie 9.9 Å apart. There, at one mean-value k-point, away from Γ, VASP relaxed eleven defect structures with PBEsol, and then, with r²SCAN, the best at each charge that the defect held. A relaxation stops, often at its first step in the second functional, once it is predicted to gain under 4 meV more in the first or 8 meV in the second, and that gain is counted. One that runs out of steps may have up to 50 meV left. The size correction (after Kumagai and Oba) uses a static permittivity of 12 to 21 by axis. Of two sites it is on the one that is lowest at a charge of −1, by 0.22 eV in PBEsol. Its other charges were started only there, and on another site its levels may differ.", "This Mg has no valence electron left to give once the defect's charge is −1, so at +1 the further holes are on the host's atoms. Only the nearest neighbours are listed, so longer bonds may be left out.", "The remaining notes are on the crystal's structure and ground state.", "In our tests on oxides and fluorides of Cu or Ag that is beyond divalent, the gap in r²SCAN was typically 45 to 65% narrower than HSE06's, which may itself be too wide."], "caution": "Some of these results are doubtful; see the notes after them.", "structure": {"cell": {"a": 3.579, "b": 5.394, "c": 6.826, "alpha": 91.11, "beta": 102.29, "gamma": 91.53}, "sites": [["Y", "1a", 0, 0, 0], ["Y", "2i", 0.3908, 0.468, 0.73], ["Cu", "1b", 0, 0, 0.5], ["O", "2i", 0.1236, 0.8049, 0.302], ["O", "2i", 0.1499, 0.2904, 0.388], ["O", "2i", 0.4798, 0.7428, 0.9788]], "relaxed_in": "r²SCAN", "starting_structure": "a calculated one from the Open Quantum Materials Database"}, "values": {"host_band_gap_eV": 2.26, "stable_charges": [1, -1], "further_charges_may_be_stable": true, "transition_levels": [{"charges": "+1/-1", "above_valence_band_eV": 1.12, "below_conduction_band_eV": 1.14}], "formation_energy_with_fermi_level_at_valence_band_top_eV": {"+1": 0.29, "0": 1.45, "-1": 2.52}, "formation_energy_with_fermi_level_in_mid_gap_eV": 1.4, "growth_for_these_energies": {"chemical_potentials_from_elements_at_0_K_eV": {"Mg": -5.92, "Y": -9.65}, "in_equilibrium_with": ["the phases into which the crystal would decompose, in its place", "solid Y₂O₃ from the Materials Project", "solid Y₂O₂(O₂) (structure by analogy)", "solid MgO from the Materials Project"]}, "capture_of_a_carrier": {"charge_before": 0, "captures": "electron", "zero_phonon_line_eV": 1.18, "relaxation_energy_eV": 0.99, "mean_phonon_energy_meV": 45, "huang_rhys_factor": 21.8, "classical_barrier_to_nonradiative_capture_eV": 0.01, "emission_peak_if_radiative_eV": null, "emission_width_at_300_K_eV": null}}, "ground_state": {"method": "r²SCAN", "program": "our DFT code", "energy_above_hull_meV_per_atom": 20, "magnetic_order": "none"}, "notes_on_the_results": {"notes": ["Aligned by the mean electrostatic potential, HSE06's valence-band top lies 0.73 eV below r²SCAN's, and its conduction-band bottom 0.46 eV above r²SCAN's, whose gap is 1.07 eV with the supercell's settings. Unless it is said below, a deep level stays put while those edges move, so its depth changes by that edge's shift.", "The level (+1/−1) takes more than one electron at once, but there the charge 0 lies 0.04 eV higher, so near that a negative U isn't shown.", "At a charge of −1, it has 5 O at 1.98 to 2.44 Å, where Y had 7 O at 2.20 to 2.47 Å (of which 2 O are now 2.62 to 2.93 Å away), and lies 0.3 Å off the site. At a charge of +1, it has 6 O at 2.00 to 2.33 Å, where Y had 7 O at 2.20 to 2.47 Å (of which 1 O is now 2.59 Å away), and lies 0.4 Å off the site, and one O atom has moved 1.1 Å off its site, and two O have formed a bond of 1.52 Å.", "By these energies the crystal can't form from O₂ at 1000 K and 1 bar (−1.10 eV for O), so, of the growths that its competing phases allow, the one that needs the least of that gas is taken, whether or not it is the best. These energies put the crystal 20 meV per atom above its competing phases of other formulas, which is within the functional's error, so it is taken as level with them, which narrows the chemical potentials' range or fixes them.", "At a charge of 0 the defect can capture an electron from the conduction-band bottom, which frees 1.18 eV. The atoms then move, by 2.1 amu^½ Å in mass-weighted distance, and give 0.99 eV to phonons, so the emission peaks at 0.19 eV. Of that relaxation, 0.26 eV is the correction for the cell's size, mostly for the ions' polarisation beyond it. The motion and its forces are only those within the cell. By the forces that set off that motion, the phonons' mean energy is 45 meV, and so the Huang–Rhys factor is 22. That makes the band 0.50 eV wide at half its height in the cold, and 0.59 eV at 300 K. The two states' parabolas cross 0.01 eV up, which is the classical barrier to capture without light. Any error in HSE06's gap passes into these energies. This capture is at the level (0/−1), 1.08 eV above the valence-band top and 1.18 eV below the conduction-band bottom. That isn't among the levels above, since the state at a charge of 0 misses being stable by 0.04 eV where it comes nearest. In that state, with one unpaired electron and 79% of the atoms' spin on two O, it has 7 O at 2.02 to 2.67 Å, where Y had 7 O at 2.20 to 2.47 Å. Stiff modes rule the phonons' mean energy, so the Huang–Rhys factor is a lower bound. By these energies so much of what the capture frees goes to phonons that it would hardly give light, so its peak and width are only for information. The electron is taken from its band's edge, though by this method it first traps itself in this crystal, by at least 0.42 eV, which would lower the zero-phonon line by as much. In our tests in GaN, this method's emission peaks were 0.15 to 0.9 eV too low."]}, "run_times": {"this_property": ["Our DFT code, r²SCAN single point (10 atoms, 84 k-points): 9 s on 4 vCPUs (AMD EPYC).", "Our DFT code, HSE06 single point with band energies (10 atoms, 128 k-points, bands at 1 k-point): 2.6 min on 16 vCPUs (AMD EPYC).", "Our DFT code, r²SCAN single point with band energies (10 atoms, 144 k-points, bands at 4 k-points): 10 s on 4 vCPUs (AMD EPYC).", "Our DFT code, r²SCAN DFPT Γ-point phonons, permittivity and Born charges with their ground state (10 atoms, 192 k-points, further k-points of its own for the field's response): 38 s on 16 vCPUs (Intel Xeon).", "pydefect, finite-size charge corrections, 12 runs: 2 to 3 s each on 4 vCPUs, summing to 30 s.", "Its runs, timed or not, include those on the perfect crystal, and any on an element, but not those behind its hull of competing phases."]}}